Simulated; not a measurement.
{"formula": "BiSnSbO6", "space_group": "P-31c", "property": "point defect", "of": {"defect": "Mn on Sn's site"}, "method": {"name": "r²SCAN supercell at one k-point, searched from several starting structures in PBEsol, corrected for its size, and set against HSE06's band edges", "program": "VASP 6.6.1, with our DFT code for the band edges and the permittivity, and pydefect 0.10.1 for the correction", "known_error": "Twenty-nine levels of Ti to Cu, nearly all in tetrahedral semiconductors, were 0.2 eV from measured ones on average, but both in gaps of over 3.5 eV were 0.8 too high; formation energies were 0.5 eV off for Schottky and Frenkel pairs, nearly all in halides, and a like calculation of neutral oxygen vacancies was 0.8 eV off."}, "notes": ["Charges from +3 to −3 were calculated, in a supercell of 72 atoms whose images lie 9.9 Å apart. There, at one mean-value k-point, away from Γ, VASP relaxed 40 defect structures with PBEsol, and then, with r²SCAN, the best at each charge that the defect held. A relaxation stops, often at its first step in the second functional, once it is predicted to gain under 4 meV more in the first or 8 meV in the second, and that gain is counted. One that runs out of steps may have up to 50 meV left. The size correction (after Kumagai and Oba) uses a static permittivity of 23 to 24 by axis.", "The remaining notes are on the crystal's structure and ground state.", "With spin–orbit coupling a gap in r²SCAN is usually too narrow, so it needn't be nearer the real one than the gap without."], "caution": "Some of these results are doubtful; see the notes after them.", "values": {"host_band_gap_eV": 3.44, "stable_charges": [0, -1, -2], "further_charges_may_be_stable": true, "transition_levels": [{"charges": "0/-1", "above_valence_band_eV": 2.1, "below_conduction_band_eV": 1.34}, {"charges": "-1/-2", "above_valence_band_eV": 2.67, "below_conduction_band_eV": 0.77}], "formation_energy_with_fermi_level_at_valence_band_top_eV": {"+1": 0.45, "0": 0.04, "-1": 2.15, "-2": 4.82, "-3": 9.11}, "formation_energy_with_fermi_level_in_mid_gap_eV": 0.04, "growth_for_these_energies": {"favours_the_defect": "most", "chemical_potentials_from_elements_at_0_K_eV": {"Mn": null, "Sn": null}, "in_equilibrium_with": null}, "unpaired_electrons": {"0": 3, "-1": 4, "-2": 5}, "capture_of_a_carrier": {"charge_before": -1, "captures": "hole", "zero_phonon_line_eV": 2.1, "relaxation_energy_eV": null, "mean_phonon_energy_meV": null, "huang_rhys_factor": null, "classical_barrier_to_nonradiative_capture_eV": null, "emission_peak_if_radiative_eV": null, "emission_width_at_300_K_eV": null}}, "structure": {"cell": {"a": 5.359, "c": 9.925}, "sites": [["Bi", "2b", 0, 0, 0], ["Sn", "2c", "1/3", "2/3", 0.25], ["Sb", "2d", "2/3", "1/3", 0.25], ["O", "12i", 0.0104, 0.3699, 0.6395]], "relaxed_in": "r²SCAN", "starting_structure": "a calculated one from the Alexandria database"}, "ground_state": {"method": "r²SCAN", "program": "our DFT code", "energy_above_hull_meV_per_atom": 29, "magnetic_order": "none"}, "notes_on_the_results": {"notes": ["Aligned by the mean electrostatic potential, HSE06's valence-band top lies 0.48 eV below r²SCAN's, and its conduction-band bottom 0.21 eV above r²SCAN's, whose gap is 2.75 eV with the supercell's settings. These values leave out spin–orbit coupling, which narrows the ground state's gap by 0.38 eV. Unless it is said below, a deep level stays put while those edges move, so its depth changes by that edge's shift.", "No positive state was found to be stable in the gap (though the crossing (+1/0) lies only 0.41 eV inside the valence band).", "At a charge of 0, with three unpaired electrons and 97% of the atoms' spin on one Mn, it has 6 O at 1.92 Å, where Sn had 6 O at 2.07 Å. At a charge of −1, with four unpaired electrons and 94% of the atoms' spin on one Mn, it has 6 O at 1.94 to 2.16 Å, where Sn had 6 O at 2.07 Å. At a charge of −2, with five unpaired electrons and 94% of the atoms' spin on one Mn, it has 6 O at 2.15 Å, where Sn had 6 O at 2.07 Å.", "These energies put the crystal 29 meV per atom above its competing phases of other formulas, which is within the functional's error, so it is taken as level with them, which narrows the chemical potentials' range or fixes them.", "At a charge of −1 the defect can capture a hole from the valence-band top, which frees 2.10 eV. The energy that the atoms then give to phonons is too sensitive to the small forces that were left on the initial structure, so it isn't given, and nor is what follows from it. Any error in HSE06's gap passes into these energies. Transitions within Mn's own d or f shells weren't calculated.", "Where Mn has a partly filled d or f shell, its levels are less sure, since r²SCAN misplaces such a shell. At a charge of +3 a state with two unpaired electrons lay lowest in PBEsol, but had some of its charge in a band. So the one that was kept, with no unpaired electrons, may be an excited state, and that charge more stable than it seems. At a charge of +1 the defect misses being stable only because an empty level with a wide orbital is taken to move with the valence-band top. If that level is really the defect's own, the defect may turn positive in the gap after all.", "With the Fermi level at the valence-band top, the formation energy is 1.39 eV at a charge of +3. By these runs that charge is never stable, and in a larger cell the defect may not keep it.", "O₂ is taken as no richer than at 1000 K and 1 bar, and all else is at 0 K. Elemental Mn is taken as antiferromagnetic, body-centred cubic δ-Mn. That came out below α-Mn, the real form at room temperature, in the collinear magnetic orders that we calculated. With the Fermi level less than 1.29 eV below the conduction-band bottom its energy is below zero, so it would form until it had pushed the Fermi level back.", "At a charge of +1 and −3, where it isn't stable, the last carriers may be the band's own, which only so small a cell holds near the defect. Only the nearest neighbours are listed, so longer bonds may be left out. In such a compound of Bi, HSE06's gap may be too wide as well as too narrow, and the levels' depths err with it. The edges' error also passes into the formation energies of charged states, and of those with a shallow or localised carrier.", "A further or more stable competing phase may rule out the chemical potentials that this study found for its formation energies, so those potentials aren't given. The formation energies themselves would hardly change.", "The remaining notes are on the crystal's structure and ground state.", "Without spin–orbit coupling, a wide gap in r²SCAN of an oxide of Bi is typically within about 10% of the measured edge of absorption."]}, "run_times": {"this_property": ["Our DFT code, r²SCAN single point (18 atoms, 48 k-points): 13 s on 4 vCPUs (AMD EPYC).", "Our DFT code, HSE06 single point (18 atoms, 48 k-points): 42 s on 16 vCPUs (AMD EPYC).", "Our DFT code, r²SCAN single point with band energies (18 atoms, 75 k-points, bands at 4 k-points): 10 s on 4 vCPUs (AMD EPYC).", "Our DFT code, r²SCAN DFPT Γ-point phonons, permittivity and Born charges with their ground state (18 atoms, 48 k-points, further k-points of its own for the field's response): 47 s on 16 vCPUs (AMD EPYC).", "pydefect, finite-size charge corrections, 43 runs: 2 to 3 s each on 4 vCPUs, summing to 94 s.", "Its runs, timed or not, include those on the perfect crystal, and any on an element, but not those behind its hull of competing phases."]}}